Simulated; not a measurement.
{"step": "Ta(C2H5)F4* + H* → TaF4* + C2H6*", "face": "Al₃Ta(110)", "about": "Part of a network of reactions for the thermal atomic layer deposition of Al3Ta on itself. The slab was cut from the crystal at rev-vdW-DF2's lattice (a = 3.846, c = 8.550 Å), and is 8.1 Å thick, with its lowest 57% of atoms held and Al outermost. In rev-vdW-DF2 it had the lowest surface energy of 23 endings of 9 low-index faces that aren't polar, each in its smallest cell, at chemical potentials midway between those of the film's equilibria with its two neighbouring solids. In rev-vdW-DF2's tests of this slab with Cl, CO and an adatom, a finer k-mesh than the energies' moved an energy of adsorption by up to 0.01 eV (0.7%), a wider cell (where the site was the same) by 0.01 eV (0.6%), and more held layers by 0.04 eV (2.3%), where the percentages are of those energies' mean size.", "method": "Plane-wave PAW DFT in our DFT code. rev-vdW-DF2 made the structures and vibrations, from starts that learned potentials proposed, and r²SCAN+rVV10, optB88-vdW and RPBE are single points on those structures. optB88-vdW is close kin to rev-vdW-DF2, so their agreement shows little, and RPBE has no dispersion, so it binds large fragments too weakly. A star marks what is adsorbed. Each fragment is alone in its cell on a clean face, where a film that grows is crowded and rough. Energies are electronic, with no zero-point energy unless they say so. The slab is Al66Ta18, with its lowest 48 atoms held, in a cell of 1.40 nm² by 27.5 Å, with a dipole correction. Its k-mesh is 2×2 shifted for structures and 3×3 for energies, which are extrapolated from a Gaussian smearing of 0.2 eV. Each energy had a search for lower electronic states. rev-vdW-DF2's also tested for a magnet, and the other methods have spin only where it found one. Wavenumbers are with the slab held still, so by the reduced mass the stretch of a bond to one of its atoms is too low, by up to about half where that atom is much the lighter. Reactants and products are each at their lowest found, and apart, from runs that aren't among those timed here. Atoms count as bonded within 1.22 times the sum of their covalent radii plus 0.1 Å, and hollows of different stacking aren't told apart.", "search": "The learned potential PET-MAD began 18 scans and 40 guesses with the bonds half made, and refined the lowest, which it also tried at 24 other places. Another learned potential climbed from 32 copies of the lowest tops. DFT tried 3 of the lowest paths, and a lower one may exist. Moves between sites and conformers are taken to be faster than the step. One calculator jumped between all these structures, which is the likely cause of any warning on its trajectory's energy.", "known_errors": ["Against 15 barriers of small molecules on Ru, Rh, Ir and NiAl, derived from measurements (three are those of functionals that match molecular beams, one of them RPBE), the mean absolute error was 0.41 eV (46% of the mean size) in rev-vdW-DF2, 0.50 (55%) in r²SCAN+rVV10, 0.35 (39%) in optB88-vdW and 0.16 (18%) in RPBE. On average rev-vdW-DF2 put the 7 from the gas 0.56 eV (77%) too low, the 5 splittings on the surface 0.29 eV (31%) too low and the 3 recombinations 0.28 eV (22%) too high. In rev-vdW-DF2, 29 differences between them of over 0.2 eV (0.87 on average) were 58% off, and 86% had the right sign. So rev-vdW-DF2 missed our pass mark (0.2 eV and 25%, with differences under 50% off and 85% right in sign). RPBE met it. Trends between faces are barely tested. No measured case had a halogen, a precursor or a large ligand, or was on Mo or a silicide.", "In all 26 whole reactions that were checked against tabulated enthalpies (of metal halides, carbonyls and RuO₄), all four methods put the way from the gaseous precursor to the film too far uphill, by a mean 1.6 to 1.9 eV a molecule (47% to 57% of the mean size). Their spread doesn't show this error, and how it's shared among the steps is unknown.", "A random 162 steps were searched again on PET-MAD alone, about three times as hard and from another seed. In rev-vdW-DF2 its top was over 0.1 eV lower (about 14% of a typical barrier) in 24, and that much higher in 11. Only 10 of the lower ones were converged saddles that lead to the products, and those were at most 0.5 eV lower.", "As a test of the program alone, VASP made r²SCAN+rVV10 single points on the same structures for 1099 steps of smaller fragments without spin. Its barriers differed from our DFT code's by a mean 0.004 eV (0.6% of their mean size), and by at most 0.03."], "outcome": "The top is a saddle that was converged on DFT's forces, with a negative curvature along its mode. DFT relaxations from its two sides gave the structures before and after it. Those could stop at 0.05 eV/Å, so either may be a shelf and no true minimum.", "top_above_the_reactants_eV": {"rev-vdW-DF2": 0.4, "r²SCAN+rVV10": 0.45, "optB88-vdW": 0.47, "RPBE": 0.16, "range": "0.31 eV, 84% of their mean size (0.07 eV without RPBE)"}, "reaction_energy_eV": {"rev-vdW-DF2": -0.66, "r²SCAN+rVV10": -0.52, "optB88-vdW": -0.61, "RPBE": -1.09, "range": "0.57 eV, 79% of their mean size (0.14 eV without RPBE)", "signs": "agree"}, "rates": {"about": "By transition-state theory, at kT/h over the highest in free energy of the top and the two sides, with no tunnelling, diffusion or count of equivalent paths. Where two fragments meet, a constant is per site, and is to be multiplied by both coverages. The adsorbate's atoms vibrate harmonically on a rigid slab, with imaginary modes and those under 50 cm⁻¹ raised to that, which understates the entropy of what is loosely bound.", "°C": [200, 300, 400], "forward": {"rev-vdW-DF2_zero_point_change_to_the_top_eV": 0.03, "rev-vdW-DF2_prefactor_over_the_top_at_300_°C_per_s": "1.4e+13", "log10_rate_constant_per_s": {"rev-vdW-DF2": [8.5, 9.3, 9.9], "r²SCAN+rVV10": [8.0, 8.9, 9.6], "optB88-vdW": [7.7, 8.7, 9.4], "RPBE": [11.0, 11.4, 11.7], "range": [3.3, 2.7, 2.3], "range_without_RPBE": [0.8, 0.6, 0.5]}}, "backward": {"rev-vdW-DF2_zero_point_change_to_the_top_eV": -0.07, "rev-vdW-DF2_prefactor_over_the_top_at_300_°C_per_s": "3.5e+10", "log10_rate_constant_per_s": {"rev-vdW-DF2": [0.0, 1.8, 3.1], "r²SCAN+rVV10": [1.0, 2.6, 3.8], "optB88-vdW": [-0.2, 1.6, 2.9], "RPBE": [-2.0, 0.2, 1.7], "range": [3.0, 2.4, 2.1], "range_without_RPBE": [1.2, 1.0, 0.9]}}}, "in_rev-vdW-DF2": {"apart": {"Ta(C2H5)F4*": "Ta to 4 Al and 1 Ta; F to 1 Al (×4)", "H*": "H to 2 Al", "TaF4*": "Ta to 4 Al and 1 Ta; F to 1 Al (×4)", "C2H6*": "no bond to the slab"}, "along_the_path": {"before": {"eV_against_the_top_on_the_structures_mesh": -0.75, "parting_Ta1–C2_Å": 2.21, "forming_C2–H13_Å": 2.25, "bonded": "Ta to 4 Al and 1 Ta; F to 1 Al (×3); H to 1 Al"}, "top": {"eV_against_the_top_on_the_structures_mesh": 0.0, "parting_Ta1–C2_Å": 2.46, "forming_C2–H13_Å": 1.35, "bonded": "Ta to 4 Al and 1 Ta; F to 1 Al (×3)"}, "after": {"eV_against_the_top_on_the_structures_mesh": -1.11, "parting_Ta1–C2_Å": 4.82, "forming_C2–H13_Å": 1.1, "bonded": "Ta to 4 Al and 1 Ta; F to 1 Al (×4)"}}, "at_the_top": {"bonds_to_the_slab_Å": {"Ta1–Al(s)": [2.8, 2.98, 3.06, 3.18], "Ta1–Ta(s)": [2.95], "F10–Al(s)": [1.8], "F11–Al(s)": [1.85], "F12–Al(s)": [1.8]}, "own_bonds_Å": {"Ta1–C2": 2.46, "C2–C5": 1.53, "Ta1–F9": 1.91, "Ta1–F10": 2.19, "Ta1–F11": 2.12, "Ta1–F12": 2.23, "Ta1–H13": 1.86, "C2–H13": 1.35}, "bader_charge_e": -1.84, "bader_charges_e": {"Ta1": 1.76, "C2": -0.2, "C5": 0.03, "F9": -0.64, "F10": -0.87, "F11": -0.86, "F12": -0.87}, "work_function_eV": {"clean": 4.01, "with_it": 4.49}, "d_band_centre_of_the_bonded_atoms_when_clean_eV": 0.47, "largest_move_of_a_slab_atom_Å": 0.14, "wavenumbers_cm-1": "560i 38 68 77 98 106 125 140 148 169 197 219 263 274 293 314 348 395 438 445 457 584 680 810 963 985 1072 1179 1229 1359 1388 1435 1444 1789 2924 2938 2990 3017 3028", "structure_Å": "Ta1 0.00 0.00 1.67; C2 2.17 -0.39 2.77; H3 1.85 0.43 3.42; H4 2.96 -0.04 2.09; C5 2.61 -1.58 3.62; H6 1.79 -1.91 4.27; H7 3.46 -1.30 4.25; H8 2.91 -2.44 3.00; F9 -0.51 -0.02 3.51; F10 -1.58 -1.51 1.84; F11 0.97 1.88 1.86; F12 -1.69 1.46 1.77; H13 1.42 -1.17 1.95; Ta(s) -0.32 0.11 -1.26; Al(s) -1.74 2.15 0.11; Al(s) 1.06 -2.09 0.12; Al(s) 1.08 2.27 0.06; Al(s) -1.72 -1.99 0.11"}}, "notes_on_the_results": {"doubts": ["The minimum just before the top, with the reactants side by side, lies 0.34 eV below them apart, so the barrier from there is that much higher."]}, "run_times": ["a search for a fragment's poses with the learned potential PET-MAD (96 atoms): 311 s on 16 vCPUs (AMD EPYC).", "a search for a step's saddles with the learned potential PET-MAD (97 atoms): 1,200 s on 16 vCPUs (AMD EPYC).", "rev-vdW-DF2 search for a saddle and its ends in our DFT code, with the learned potential PET-MAD choosing the steps (97 atoms): 1,161 s on 16 vCPUs (AMD EPYC).", "rev-vdW-DF2 relaxation of a slab in our DFT code (84 atoms): 35 s on 16 vCPUs (AMD EPYC).", "rev-vdW-DF2 single point on a slab in our DFT code, with a search for lower electronic states, 3 runs (84 to 97 atoms): 17 to 238 s each on 16 vCPUs (AMD EPYC).", "r²SCAN+rVV10 single point on a slab in our DFT code, with a search for lower electronic states, 2 runs (84 to 97 atoms): 101 to 153 s each on 16 vCPUs (AMD EPYC).", "optB88-vdW single point on a slab in our DFT code, with a search for lower electronic states, 2 runs (84 to 97 atoms): 38 to 54 s each on 16 vCPUs (AMD EPYC).", "RPBE single point on a slab in our DFT code, with a search for lower electronic states, 2 runs (84 to 97 atoms): 43 to 67 s each on 16 vCPUs (AMD EPYC, Intel Xeon).", "searches for saddles and their ends with a learned potential, and not DFT (97 atoms): 21 s on one shared H100.", "rev-vdW-DF2 force constants of an adsorbate by finite differences in our DFT code, 3 runs (97 atoms): 272 to 433 s each on 16 vCPUs (AMD EPYC)."]}